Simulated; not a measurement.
{"formula": "CuGaGeS4", "space_group": "I-4", "property": "large polarons", "method": {"name": "r²SCAN, by Fröhlich's model and Feynman's solution of it, from the band masses, the Born charges and the vibrations at Γ", "program": "dft", "known_error": "In our tests on six simple semiconductors and halides, the electrons' coupling lay within 20% of the value that follows from measurements in five (listed by Devreese, arXiv:cond-mat/0004497) and was half of it in CuCl (whose measured phonon we took from memory), and holes, edges of d or f bands and compounds of Pb, Bi or Po weren't tested."}, "notes": ["Masses are in electron masses, at the polar phonons' energy from each band edge, and α is the Fröhlich coupling. The model leaves out short-range forces, which can trap a carrier whatever its α.", "Here k is in the reciprocal vectors of the cell that is given.", "The remaining notes are on the crystal's structure and ground state.", "r²SCAN puts Cu's and Ag's filled d levels too high, so such a compound's gap is typically 0.6 to 1.1 eV too narrow, and can close."], "caution": "Some of these results are doubtful; see the notes after them.", "structure": {"cell": {"a": 5.246, "c": 10.254}, "sites": [["Cu", "2a", 0, 0, 0], ["Ga", "2c", 0, 0.5, 0.25], ["Ge", "2b", 0, 0, 0.5], ["S", "8g", 0.2367, 0.2533, 0.6278]], "relaxed_in": "r²SCAN", "starting_structure": "a calculated one, made by putting other elements into a structure from the Materials Project or the Crystallography Open Database and relaxing it with the learned potential PET-OMat"}, "values": {"electron_frohlich_coupling": null, "electron_polaron_binding_meV": null, "electron_polaron_mass_m_e": null, "hole_frohlich_coupling": 0.932, "hole_polaron_binding_meV": 36, "hole_polaron_mass_m_e": null, "mean_longitudinal_polar_phonon_meV": 38}, "ground_state": {"method": "r²SCAN", "program": "dft", "energy_above_hull_meV_per_atom": 2, "magnetic_order": "none"}, "notes_on_the_results": {"notes": ["ε∞ is 7.03 and ε₀ is 9.56, and 1/ε∞ − 1/ε₀, as a mean over directions, is 0.0374. The longitudinal polar modes that screen most lie between 22 and 50 meV.", "Electrons, at Γ: the conductivity mass is 0.29, and α uses ⟨√m⟩² = 0.28. Summed over the polar modes, α is 0.38, and with a mean phonon of 38 meV the length √(ħ/2mω) is 18.9 Å. The polaron is bound by 14.6 meV, and its mass is 0.31. None of these numbers for the electrons counts as a value, since in r²SCAN another valley at the zone-boundary point k = (0.5, 0.5, 0), or a flat stretch of the band, lies within 0.05 eV of their edge, and the model leaves that out.", "Holes, at Γ: the conductivity mass is 1.2, and α uses ⟨√m⟩² = 1.7, over 3 bands. Summed over the polar modes, α is 0.93, and with a mean phonon of 38 meV the length √(ħ/2mω) is 7.8 Å. The polaron is bound by 36.0 meV, and its mass is 1.5. With the band's anisotropy, the coupling adds to the polaron's mass, to first order, as α = 1.31 would in a round band. By direction and band, the masses run from about 0.24 to 12 or more, so one mass stands for them only roughly. The band is no ellipsoid, and by a rough estimate its warping could change the polaron's mass by over a fifth. So the polaron's mass counts as no value.", "Each band within 0.12 eV of an edge is calculated out to 0.4 Å⁻¹ from it, and interpolated smoothly between the calculated directions. The conductivity mass is from the carriers' mean squared speed in those bands, by Boltzmann's weights. Their kT is set to two fifths of the phonons' energy, so that a parabolic band's current would be carried at that energy.", "For the coupling and the range of masses, a band is taken as a parabola in each direction, which understates α and the polaron's mass where it flattens further out. Where it doesn't reach the phonons' energy, the parabola is fitted where it comes nearest to that, and is rough. In the coupling, a split-off band counts by its Boltzmann factor at 300 K, or is left out if it's over 0.04 eV away and flat in some direction. A polaron's mass is the conductivity mass times the factor that Feynman's whole solution gives for the ellipsoid that best fits its band."]}, "run_times": {"this_property": ["r²SCAN DFPT Γ-point phonons, permittivity and Born charges with their ground state (7 atoms, 5×5×5 k-mesh, further k-points of its own for the field's response): 20 s on 16 vCPUs (AMD EPYC).", "r²SCAN single point with band energies, 3 runs (7 atoms, 75 k-points): from 6 s (bands at 5 k-points) to 16 s (bands at 49 k-points) on 4 vCPUs, summing to 29 s.", "r²SCAN single point with band energies (7 atoms, 75 k-points, bands at 169 k-points): 38 s on 4 vCPUs (Intel Xeon).", "Together these used 9.8 vCPU-minutes."]}}